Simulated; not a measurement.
{"formula": "Ca3ZnAl3Ge2", "space_group": "P-62m", "property": "plasma frequency and Fermi velocity", "method": {"name": "r²SCAN", "program": "The DFT code and BoltzTraP2 26.3.1", "known_error": "In our tests on 28 metals, its plasma frequencies missed the measured ones by 13% in the median and were mostly too high, most of all in the magnets Fe and FeSn, at 1.7 and 2.6 times the measured."}, "notes": ["BoltzTraP2 interpolated the bands from 112 irreducible k-points. The sums over the Fermi surface are at 300 K, without spin–orbit coupling. The plasma frequency is Drude's, unscreened. All electrons are taken to have one mean free path λ, which isn't calculated. Correlations that make electrons heavier are left out."], "structure": {"cell": {"a": 7.031, "c": 4.371}, "sites": [["Ca", "3f", 0.4191, 0, 0], ["Zn", "1a", 0, 0, 0], ["Al", "3g", 0.7616, 0, 0.5], ["Ge", "2d", "1/3", "2/3", 0.5]], "relaxed_in": "r²SCAN", "starting_structure": "a calculated one from the Alexandria database"}, "values": {"plasma_frequency_eV": 3.16, "rms_fermi_velocity_1e5_m_per_s": 4.98, "resistivity_times_mean_free_path_1e-16_ohm_m2": 26.6, "lowest_plasma_frequency_eV": 2.97, "highest_plasma_frequency_eV": 3.25, "resistivity_times_mean_free_path_along_best_axis_1e-16_ohm_m2": 25.9, "resistivity_times_mean_free_path_along_worst_axis_1e-16_ohm_m2": 28.1}, "ground_state": {"method": "r²SCAN", "program": "dft", "energy_above_hull_meV_per_atom": 9, "magnetic_order": "none"}, "notes_on_the_results": {"notes": ["The plasma frequency is 3.25 eV in the ab plane and 2.97 along c, with a root mean square of 3.16. On their own k-mesh, these sums have 0.32 states per eV and atom at the Fermi level.", "The resistivity times λ is 25.9 × 10⁻¹⁶ Ω m² in the ab plane and 28.1 along c, with a harmonic mean of 26.6."]}, "run_times": {"this_property": ["r²SCAN single point with band energies (9 atoms, 324 k-points, bands at 48 k-points): 20 s on 4 vCPUs (AMD EPYC).", "r²SCAN single point with band energies, 2 runs (9 atoms, 324 k-points): 13 s (bands at 112 k-points) and 15 s (bands at 320 k-points) on 16 vCPUs (AMD EPYC).", "BoltzTraP2, band interpolation and Boltzmann transport, 2 runs (9 atoms, 6 bands): 5 s (112 irreducible k-points) and 6 s (48 irreducible k-points) on 4 vCPUs (AMD EPYC).", "Together these used 9.5 vCPU-minutes."]}}